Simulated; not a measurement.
{"formula": "CaSc2O4", "space_group": "Fd-3m", "property": "point defect", "of": {"defect": "Ca on Sc's site"}, "method": {"name": "r²SCAN supercell at one k-point, searched from several starting structures in PBEsol, corrected for its size, and set against HSE06's band edges", "program": "VASP 6.6.1, with our DFT code for the band edges and the permittivity, and pydefect 0.10.1 for the correction", "known_error": "This sort of defect wasn't checked systematically, but donors' levels deeper than 0.1 eV were 0.4 eV from measured ones on average, and anion vacancies' 0.6 eV, and localised holes were up to 0.8 eV too deep; formation energies were 0.5 eV off for Schottky and Frenkel pairs, nearly all in halides, and a like calculation of neutral oxygen vacancies was 0.8 eV off."}, "notes": ["Charges from +1 to −1 were calculated, in a supercell of 84 atoms whose images lie 11.1 Å apart. There, at one mean-value k-point, away from Γ, VASP relaxed nine defect structures with PBEsol, and then, with r²SCAN, the best at each charge that the defect held. A relaxation stops, often at its first step in the second functional, once it is predicted to gain under 4 meV more in the first or 8 meV in the second, and that gain is counted. One that runs out of steps may have up to 50 meV left. The size correction (after Kumagai and Oba) uses a static permittivity of 16.3.", "The remaining notes are on the crystal's structure and ground state.", "The gap in r²SCAN is typically 20 to 30% too narrow, by our tests."], "caution": "Some of these results are doubtful; see the notes after them.", "structure": {"origin_choice": 2, "cell": {"a": 9.068}, "sites": [["Ca", "8a", 0.125, 0.125, 0.125], ["Sc", "16d", 0.5, 0.5, 0.5], ["O", "32e", 0.2662, 0.2662, 0.2662]], "relaxed_in": "r²SCAN", "starting_structure": "a calculated one from the Open Quantum Materials Database"}, "values": {"host_band_gap_eV": 5.57, "stable_charges": [0, -1], "further_charges_may_be_stable": true, "transition_levels": [{"charges": "0/-1", "above_valence_band_eV": 0.85, "below_conduction_band_eV": 4.72, "kind": "hole localised at the defect"}], "formation_energy_with_fermi_level_at_valence_band_top_eV": {"+1": 2.58, "0": 1.99, "-1": 2.83}, "formation_energy_with_fermi_level_in_mid_gap_eV": 0.05, "growth_for_these_energies": {"favours_the_defect": "most", "chemical_potentials_from_elements_at_0_K_eV": {"Ca": -5.34, "Sc": -7.99}, "in_equilibrium_with": ["the phases into which the crystal would decompose, in its place", "O₂ gas at 1000 K and 1 bar", "solid CaO from the Materials Project", "solid Sc₂O₃ from the Materials Project"]}, "opposite_growth": {"chemical_potentials_from_elements_at_0_K_eV": {"Ca": -0.01, "Sc": 0.0}, "in_equilibrium_with": ["the phases into which the crystal would decompose, in its place", "elemental Sc", "solid CaO from the Materials Project", "solid Sc₂O₃ from the Materials Project"], "adds_to_formation_energy_eV": 2.67}, "unpaired_electrons": {"0": 1, "-1": 0}, "capture_of_a_carrier": {"charge_before": 0, "captures": "electron", "zero_phonon_line_eV": 4.72, "relaxation_energy_eV": 0.98, "mean_phonon_energy_meV": 57, "huang_rhys_factor": 17.1, "classical_barrier_to_nonradiative_capture_eV": 3.58, "emission_peak_if_radiative_eV": 3.75, "emission_width_at_300_K_eV": 0.62}}, "ground_state": {"method": "r²SCAN", "program": "our DFT code", "energy_above_hull_meV_per_atom": 25, "magnetic_order": "none"}, "notes_on_the_results": {"notes": ["Aligned by the mean electrostatic potential, HSE06's valence-band top lies 0.70 eV below r²SCAN's, and its conduction-band bottom 0.55 eV above r²SCAN's, whose gap is 4.32 eV with the supercell's settings. Unless it is said below, a deep level stays put while those edges move, so its depth changes by that edge's shift.", "At the level (0/−1) the hole is localised on a single O (one with 2 Ca and 2 Sc neighbours). Its energy is taken from the orbital that it empties, in the distorted cell with that orbital filled, since r²SCAN would spread it out, and moves with the valence-band top from r²SCAN to HSE06. It isn't known whether the defect can turn positive, since no starting structure put a second hole into the first one's distortion.", "At a charge of −1, it has 6 O at 2.31 Å, where Sc had 6 O at 2.13 Å. At a charge of 0 the defect has the localised hole. 70% of its orbital is on one O. The O's 2 bonds to Sc, of 2.09 Å, lengthen by 0.13 Å, and its 2 bonds to Ca, of 2.20 to 2.30 Å, lengthen by 0.07 Å.", "At a charge of +1 it or the atoms near it can rearrange, but the best such structure that was found misses being stable by 0.59 eV where it comes nearest: it has 6 O at 2.20 to 2.42 Å, where Sc had 6 O at 2.13 Å, and lies 0.5 Å off the site, and two O have formed a bond of 1.55 Å.", "These energies put the crystal 8 meV per atom above its competing phases of other formulas, which is within the functional's error, so it is taken as level with them, which narrows the chemical potentials' range or fixes them.", "At a charge of 0 the defect can capture an electron from the conduction-band bottom, which frees 4.72 eV. The atoms then move, by 1.7 amu^½ Å in mass-weighted distance, and give 0.98 eV to phonons, so the emission peaks at 3.75 eV. Of that relaxation, 0.36 eV is the correction for the cell's size, mostly for the ions' polarisation beyond it. The motion and its forces are only those within the cell. By the forces that set off that motion, the phonons' mean energy is 57 meV, and so the Huang–Rhys factor is 17. That makes the band 0.56 eV wide at half its height in the cold, and 0.62 eV at 300 K. The two states' parabolas cross 3.6 eV up, which is the classical barrier to capture without light. Any error in HSE06's gap passes into these energies. Stiff modes rule the phonons' mean energy, so the Huang–Rhys factor is a lower bound. In our tests in GaN, this method's emission peaks were 0.15 to 0.9 eV too low.", "By this method a hole also traps itself in the perfect crystal, by 0.47 eV, so no more than the rest of its depth binds it to the defect.", "O₂ is taken as no richer than at 1000 K and 1 bar, and all else is at 0 K. With the Fermi level less than 2.74 eV below the conduction-band bottom its energy is below zero, so it would form until it had pushed the Fermi level back.", "Only the nearest neighbours are listed, so longer bonds may be left out. HSE06 often makes so wide a gap too narrow, by a few tenths of an eV or, in the widest, by over 2 eV, so levels may lie further from one edge or both than is given, and one just inside the true gap may be missed. The edges' error also passes into the formation energies of charged states, and of those with a shallow or localised carrier.", "The remaining notes are on the crystal's structure and ground state.", "The crystal lies 25 meV per atom above another structure of this formula, a measured one (COD 1528585) in space group Pnma."]}, "run_times": {"this_property": ["Our DFT code, r²SCAN single point (14 atoms, 4×4×4 k-mesh): 6 s on 4 vCPUs (Intel Xeon).", "Our DFT code, HSE06 single point with band energies (14 atoms, 3×3×3 k-mesh, bands at 1 k-point): 11 s on 16 vCPUs (Intel Xeon).", "Our DFT code, r²SCAN single point with band energies (14 atoms, 5×5×5 k-mesh, bands at 4 k-points): 6 s on 4 vCPUs (Intel Xeon).", "Our DFT code, r²SCAN DFPT Γ-point phonons, permittivity and Born charges with their ground state (14 atoms, 4×4×4 k-mesh, further k-points of its own for the field's response): 21 s on 16 vCPUs (AMD EPYC).", "pydefect, finite-size charge corrections, 15 runs: 2 s each on 4 vCPUs (Intel Xeon), summing to 30 s.", "Its runs, timed or not, include those on the perfect crystal, and any on an element, but not those behind its hull of competing phases."]}}